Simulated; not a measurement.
{"formula": "K3NaTh2O6", "space_group": "C2/c", "property": "spin–orbit splittings at the band edges", "method": {"name": "r²SCAN with spin–orbit coupling", "program": "dft", "known_error": "In our tests on 11 semiconductors with no atom heavier than tellurium, r²SCAN's split-off energies were typically 5% under the measured ones (in Carrier and Wei, arXiv:cond-mat/0403409), while its gaps are usually too narrow, and its spin splittings have had only one test against measurement (Sakano et al., arXiv:1205.3005)."}, "notes": ["The bands, and so the gap, were made self-consistent with spin–orbit coupling, with no atom moved.", "The crystal has an inversion, which with time reversal keeps every level twofold, so no band's spins are split.", "The remaining notes are on the crystal's structure and ground state.", "The gap in r²SCAN is typically 20 to 30% too narrow, by our tests.", "With spin–orbit coupling a gap in r²SCAN is usually too narrow, so it needn't be nearer the real one than the gap without."], "values": {"r²SCAN_gap_without_the_coupling_eV": 4.37, "r²SCAN_gap_with_the_coupling_eV": 4.15, "valence_top_at": "Γ", "conduction_bottom_at": "Γ", "valence_spin_splitting_meV": 0, "valence_spin_splitting_coefficient_α_eV_Å": 0, "conduction_spin_splitting_meV": 0, "conduction_spin_splitting_coefficient_α_eV_Å": 0}, "structure": {"cell": {"a": 6.292, "b": 10.904, "c": 12.613, "beta": 99.54}, "sites": [["K", "4c", 0.25, 0.25, 0], ["K", "8f", 0.2326, 0.0776, 0.4998], ["Na", "4e", 0, 0.9164, 0.25], ["Th", "4e", 0, 0.2506, 0.25], ["Th", "4e", 0, 0.5833, 0.25], ["O", "8f", 0.0991, 0.4166, 0.1517], ["O", "8f", 0.151, 0.2671, 0.6521], ["O", "8f", 0.1503, 0.0995, 0.1527]], "relaxed_in": "r²SCAN", "starting_structure": "a measured one from the Crystallography Open Database"}, "ground_state": {"method": "r²SCAN", "program": "dft", "energy_above_hull_meV_per_atom": 3, "magnetic_order": "none"}, "notes_on_the_results": {"notes": ["Without the coupling, neither edge is a threefold level that lies clear of the other bands, so no split-off energy is given."]}, "run_times": {"this_property": ["r²SCAN+SOC single point with band energies (24 atoms, 30 k-points, with a search for the band edges over many further k-points): 55 s on 16 vCPUs (AMD EPYC)."]}}